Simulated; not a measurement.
{"title": "HCl splitting its H–Cl bond, from starts over Ga and O, on bare amorphous InGaZnO₄", "sort": "an etchant's dissociation", "process": "chemical etching, by neutral molecules or atoms in a vacuum, with no ions, light or solvent", "equation": "the surface + HCl(g) → Cl (on 2 Zn) + H (on 1 O)", "notation": "A star marks an atom that is bound to the rest of the solid, a dot a dangling bond, and (g) one molecule or atom in the gas.", "surface": "bare amorphous InGaZnO₄.", "molecules": ["HCl, hydrogen chloride"], "series": [{"series": "A molecule parts over two of the surface's atoms (the proton's relay: none; the surface: bare amorphous InGaZnO₄; the atoms to which its halves are drawn: Ga and O)", "what_changes": "the etchant", "here": "HCl"}, {"series": "A molecule parts over two of the surface's atoms (the etchant: HCl; the proton's relay: none; the atoms to which its halves are drawn: a cation and O)", "what_changes": "the surface and its site", "here": "bare amorphous InGaZnO₄; Ga and O"}, {"series": "A molecule parts over two of the surface's atoms (the etchant: HCl; the proton's relay: none; the surface: bare amorphous InGaZnO₄; the atoms to which its halves are drawn: Ga and O; the earlier steps' gas: HCl)", "what_changes": "the number of earlier steps on that atom", "here": "0"}], "method": {"slab": "The slab was cut from a glass that the learned potential PET-MAD-S 1.6 quenched from the melt, and that r²SCAN+rVV10 relaxed to zero stress. Its lower part is held, and carries three split water molecules. That potential placed the water, and annealed the slab, and r²SCAN+rVV10 then chose among several forms. For this record DFT relaxed all but the 49 held atoms of the slab's 93 (Ga₁₂In₁₂Zn₁₂H₆O₅₁), in a periodic cell of 10.83 by 10.76 Å at 88° (1.16 nm²) that is 27.5 Å high.", "dft": "Plane-wave PAW DFT, with a cutoff of 540 eV (around which the plane waves fade out), the Γ point alone, Gaussian smearing of 0.01 eV and a dipole correction. Each gas is one molecule in a box, at the same cutoff. Structures were converged on r²SCAN+rVV10's own forces, to 0.03 eV/Å unless a doubt says otherwise, by our optimiser, in which a learned potential only chooses the next point. Each energy is then a single point with a search for lower electronic states, magnetic ones included. The values in HSE06-D3(BJ), rev-vdW-DF2, RPBE and ωB97M-V are such single points on r²SCAN+rVV10's structures, and not those methods' own minima or saddles. RPBE has no dispersion term, so can put a state that dispersion binds, as it does a large adsorbed molecule, far too high.", "search": "Paths were searched with the potential PET-MAD (PET-MAD-S 1.6, learned from r²SCAN without spin), with D3(BJ) added. From 16 choices of reacting atoms it relaxed 80 poses with the bonds half made, tried to climb from 16 of them to saddles, and drove the bonds from 10 other starts, and found 10 paths, repeats included. The choices were of these sorts: over two bonded atoms; over two atoms that aren't bonded. One of the lowest paths was then tried in DFT. A lower path, or another reaction altogether, may exist. Any barrier between the gas and the path's start wasn't searched for in DFT. Beside those counts, a second search from 40 new starts, with another learned potential, offered DFT no further path.", "zero_point_terms": "They are harmonic, from the vibrations of 10 atoms at and around the reacting bonds, with all the others held."}, "known_errors": ["This sort of step hasn't been checked against measurements. Where 17 saddles from the same search were set against experiments, mostly for small molecules on silicon and metals, r²SCAN+rVV10's energy from the gas was off by 0.38 eV on average (70% of their mean size), and too low in 16.", "In a random 44 steps with a whole barrier, a harder search from another seed moved that by a mean 0.04 eV (3%), and lowered no highest saddle by over 0.05 eV, but in two it found only a barrier 0.3 or 0.5 eV (5 or 48%) higher. Of eight with a partial or stray path, it lowered one by 1.05 eV (75% of those barriers' mean). Of 11 with no barrier, it gave a saddle in one. ", "Energies are electronic ones, extrapolated to no smearing, with no zero-point, thermal or entropy terms and no spin–orbit coupling. They hold for this slab and coverage, and the slab's size wasn't varied for this case."], "doubts": ["This is one patch of 1.2 nm² of one glass, whose sites differ from each other and from other patches'."], "reacting_bonds": {"mechanism_searched": "The molecule's Cl is drawn towards Ga, but may end elsewhere. Its H is drawn towards O, but may end elsewhere.", "site_and_mechanism": "over two atoms that aren't bonded", "bonds_to_break": ["Cl94–H95"], "pairs_that_the_search_drew_together": ["Ga70–Cl94", "O82–H95"]}, "outcome": "No barrier was found along this path. DFT followed it downhill to the reacted state. It starts 0.27 eV below the reactants apart, with the gas's nearest atom 2.4 Å from one of the surface's. The gas can also stay whole, as the adsorbed complex, and the barrier from that is unknown.", "values": [{"quantity": "barrier from the path's start to its end", "definition": "No saddle was found, in r²SCAN+rVV10. The other methods didn't test that.", "eV": {"r²SCAN+rVV10": 0.0}}, {"quantity": "adsorption energy", "definition": "The energy of the adsorbed complex less that of the reactants apart. It's negative where the gas binds, before it reacts. Only places near the reacting sites were searched.", "eV": {"r²SCAN+rVV10": -0.53, "HSE06-D3(BJ)": -0.51, "rev-vdW-DF2": -0.4, "RPBE": -0.04, "ωB97M-V": -0.43}, "agreement": "The slab's 4 methods with dispersion agree on the sign, and span 0.13 eV, or 25% of r²SCAN+rVV10's value. RPBE, without dispersion, has the same sign as r²SCAN+rVV10.", "zero_point_term_to_add_eV": {"r²SCAN+rVV10": 0.03}}, {"quantity": "reaction energy", "definition": "The energy of the path's end less that of the reactants apart. It's negative where the step releases energy. The product is the minimum in which this path ends, and may not be the lowest.", "eV": {"r²SCAN+rVV10": -2.61, "HSE06-D3(BJ)": -2.63, "rev-vdW-DF2": -2.28, "RPBE": -1.82, "ωB97M-V": -2.66}, "agreement": "The slab's 4 methods with dispersion agree on the sign, and span 0.38 eV, or 15% of r²SCAN+rVV10's value. RPBE, without dispersion, has the same sign as r²SCAN+rVV10.", "zero_point_term_to_add_eV": {"r²SCAN+rVV10": 0.15}}], "notes": ["A separate search over sites and conformers found no product of this equation alone that lies more than 0.05 eV below this path's."], "states": {"about": "All of these are r²SCAN+rVV10's, unless a key names another method. An atom's number is its place in the cell, and a bonded neighbour is any atom within about 1.3 times the sum of the covalent radii, which at a saddle can be a mere contact. Energies count from the surface before the step, with any arriving gas far away. Stiff vibrations are the harmonic ones above 1300 cm⁻¹, of the atoms around the reacting bonds alone. A slab's gap and edges are those of the whole thin slab at its k-points, surface states and underside included, so they aren't the material's own. Where a molecule has no bound empty level, its LUMO is a state of its box. The dipole is the whole cell's, and is positive where its positive end is on top.", "in_order": [{"state": "the surface before the step", "is": "a minimum", "bonded_neighbours_Å": {"Ga70": "O77 1.81, O79 1.85, O74 1.85, O56 1.88", "O82": "Ga84 1.78, In63 2.00"}, "bader_charges_e": {"Ga70": 1.97, "O82": -1.18}, "gap_eV": {"r²SCAN+rVV10": 1.96, "HSE06-D3(BJ)": 3.04}, "band_edges_from_the_vacuum_eV": {"r²SCAN+rVV10": {"highest_filled": -7.24, "lowest_empty": -5.28}, "HSE06-D3(BJ)": {"highest_filled": -8.02, "lowest_empty": -4.99}}, "dipole_e_Å": -1.18}, {"state": "the arriving gas", "is": "a molecule of HCl", "lengths_Å": {"Cl94–H95": 1.28}, "stiff_vibrations_per_cm": [2974], "bonded_neighbours_Å": {"Cl94": "H95 1.28", "H95": "Cl94 1.28"}, "bader_charges_e": {"Cl94": -0.29, "H95": 0.29}, "homo_lumo_gap_eV": {"r²SCAN+rVV10": 7.77, "HSE06-D3(BJ)": 8.29}}, {"state": "the adsorbed complex", "is": "a minimum off the path, the lowest that was found with the gas whole, which may lie at another site", "energy_eV": -0.53, "lengths_Å": {"Cl94–H95": 1.4, "H95–O82": 1.44, "H95–Ga84": 2.43}, "stiff_vibrations_per_cm": [1499], "bonded_neighbours_Å": {"O82": "Ga84 1.80, In63 2.02", "Ga84": "O82 1.80, O69 1.84, O72 1.87, O79 1.90", "Cl94": "H95 1.40", "H95": "Cl94 1.40"}, "bader_charges_e": {"O82": -1.22, "Ga84": 1.91, "Cl94": -0.52, "H95": 0.47, "sum over the atoms from the gas": -0.06}, "gap_eV": {"r²SCAN+rVV10": 2.0, "HSE06-D3(BJ)": 2.95}, "dipole_e_Å": -1.47}, {"state": "the path's start", "is": "no minimum, but the point from which DFT's free relaxation began, as the potential's search placed it", "energy_eV": -0.27, "lengths_Å": {"Cl94–H95": 1.29, "Ga70–Cl94": 4.89, "O82–H95": 2.37}}, {"state": "the path's end", "is": "a minimum", "energy_eV": -2.61, "lengths_Å": {"Cl94–H95": 3.8, "Ga70–Cl94": 5.26, "O82–H95": 0.98}, "stiff_vibrations_per_cm": [3507], "bonded_neighbours_Å": {"Ga70": "O77 1.80, O74 1.85, O79 1.86, O56 1.87", "O82": "H95 0.98, Ga84 1.90, In63 2.13", "Cl94": "Zn62 2.31, Zn73 2.40", "H95": "O82 0.98"}, "bader_charges_e": {"Ga70": 1.96, "O82": -1.23, "Cl94": -0.63, "H95": 0.62, "sum over the atoms from the gas": -0.01}, "gap_eV": {"r²SCAN+rVV10": 1.77, "HSE06-D3(BJ)": 2.92}, "dipole_e_Å": -1.12, "other_bonds_since_the_reactants": "Zn62–Cl94 and Zn73–Cl94 formed"}]}, "structures": {"about": "Positions in Å of the reacting groups and the atoms that hold them, with the vacuum along +z. The minima and saddles are r²SCAN+rVV10's. The slab is periodic in its plane, so two bonded atoms may be printed a cell apart.", "the path's start": "O56 9.02 3.42 13.31; Zn62 9.00 0.11 15.43; In63 12.75 3.07 16.26; Ga70 8.26 3.39 15.04; Zn73 11.32 -2.71 15.82; O74 9.37 1.94 15.38; O77 6.52 2.90 14.92; O79 8.84 4.95 15.83; O82 11.27 3.84 17.39; Ga84 10.72 5.03 16.18; Cl94 8.88 2.83 19.86; H95 9.94 3.24 19.26", "the path's end": "O56 9.01 3.40 13.29; Zn62 9.11 0.12 15.82; In63 12.84 3.02 16.01; Ga70 8.26 3.39 15.01; Zn73 11.17 -2.34 16.26; O74 9.41 2.01 15.47; O77 6.53 2.88 14.94; O79 8.86 4.97 15.77; O82 11.14 3.68 17.11; Ga84 10.73 5.13 15.95; Cl94 10.16 -0.72 17.70; H95 10.46 2.99 16.96"}, "run_times": ["search for the step's paths with the learned potential PET-MAD and D3(BJ) (95 atoms): 1,276 s on 16 vCPUs (AMD EPYC).", "starts for a second search with the learned potential PET-MAD and D3(BJ) (95 atoms): 321 s on 8 vCPUs (AMD EPYC).", "searches for saddles and their ends with a learned potential, and not DFT (95 atoms): 47 s on one shared H100.", "r²SCAN+rVV10 relaxation, with the learned potential PET-MAD choosing the steps, 6 runs (93 to 95 atoms): 37 to 229 s each on 16 vCPUs (AMD EPYC, Intel Xeon).", "r²SCAN+rVV10 single point, with a search for lower electronic states, 8 runs (93 to 95 atoms): 47 to 134 s each on 16 vCPUs (AMD EPYC, Intel Xeon).", "r²SCAN+rVV10 relaxation of a molecule in the DFT code, with the learned potential PET-MAD choosing the steps (2 atoms): 11 s on 8 vCPUs (AMD EPYC).", "r²SCAN+rVV10 single point of a molecule in the DFT code, with a search for lower electronic states (2 atoms): 15 s on 8 vCPUs (AMD EPYC).", "r²SCAN+rVV10 search for saddles and their ends in the DFT code, with the learned potential PET-MAD choosing the steps (95 atoms): 158 s on 16 vCPUs (AMD EPYC).", "search for the lowest product with the learned potential PET-MAD and D3(BJ) (95 atoms): 663 s on 16 vCPUs (AMD EPYC).", "rev-vdW-DF2 single point of a molecule in the DFT code, with a search for lower electronic states (2 atoms): 12 s on 8 vCPUs (AMD EPYC).", "RPBE single point of a molecule in the DFT code, with a search for lower electronic states (2 atoms): 6 s on 8 vCPUs (AMD EPYC).", "HSE06-D3(BJ) single point of a molecule in the DFT code, with a search for lower electronic states (2 atoms): 14 s on 8 vCPUs (AMD EPYC).", "ωB97M-V single point of a molecule in the DFT code, with a search for lower electronic states (2 atoms): 33 s on 8 vCPUs (AMD EPYC).", "rev-vdW-DF2 single point, with a search for lower electronic states (93 atoms): 37 s on 16 vCPUs (AMD EPYC).", "RPBE single point, with a search for lower electronic states (93 atoms): 21 s on 16 vCPUs (AMD EPYC).", "HSE06-D3(BJ) single point, with a search for lower electronic states (93 atoms): 12 s on one H200.", "ωB97M-V single point, with a search for lower electronic states (93 atoms): 22 s on one H200.", "rev-vdW-DF2 single points on 2 structures in the DFT code, with a search for lower electronic states (95 atoms): 67 s on 16 vCPUs (AMD EPYC).", "RPBE single points on 2 structures in the DFT code, with a search for lower electronic states (95 atoms): 68 s on 16 vCPUs (Intel Xeon).", "HSE06-D3(BJ) single points on 2 structures in the DFT code, with a search for lower electronic states (95 atoms): 24 s on one H200.", "ωB97M-V single points on 2 structures in the DFT code, with a search for lower electronic states (95 atoms): 47 s on one H200.", "r²SCAN+rVV10 force constants by finite differences in the DFT code, 3 runs (93 to 95 atoms): 371 to 521 s each on 16 vCPUs (AMD EPYC, Intel Xeon).", "r²SCAN+rVV10 force constants by finite differences in the DFT code (2 atoms): 27 s on 8 vCPUs (AMD EPYC)."]}